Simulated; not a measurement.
{"formula": "HfRuSi", "space_group": "Ima2", "property": "Bader charges", "method": {"name": "r²SCAN, with Bader's analysis of the density", "program": "our DFT code", "known_error": "In our tests on over 100 crystals, our DFT code's and VASP's mean charges of an element differed by 0.01 e in the median, and by about 0.3 e at most, in perchlorates, where our DFT code's match a calculation with all the electrons."}, "notes": ["Sites are numbered by element in the order of the structure's list, and are given only where an element's atoms differ by 0.05 e or more.", "A Bader charge is not an oxidation state: in a salt it's usually smaller, and in an alloy it also counts how the atoms share the space.", "Our own script averages the atoms' charges, and gives any maximum of the density on a bond between two like atoms of a non-metal or metalloid to those atoms.", "Electrons between the atoms, as in an electride, count as an atom's unless the density has a maximum there.", "The values leave out spin–orbit coupling."], "structure": {"cell": {"a": 7.336, "b": 11.441, "c": 6.638}, "sites": [["Hf", "4b", 0.25, 0.003, 0], ["Hf", "4b", 0.25, 0.2193, 0.3576], ["Hf", "4b", 0.25, 0.6973, 0.8804], ["Ru", "4a", 0, 0, 0.3354], ["Ru", "8c", 0.0263, 0.6237, 0.2051], ["Si", "4b", 0.25, 0.0236, 0.5889], ["Si", "8c", 0.0057, 0.6675, 0.5795]], "relaxed_in": "r²SCAN", "starting_structure": "a calculated one from the Materials Project"}, "values": {"mean_charges_e": {"Hf": 1.67, "Ru": -0.98, "Si": -0.69}, "charges_of_unlike_sites_e": {"Si1": -0.02, "Si2": -1.03}, "mean_basin_volumes_Å3": {"Hf": 12.8, "Ru": 18.2, "Si": 15.4}}, "ground_state": {"method": "r²SCAN", "program": "our DFT code", "energy_above_hull_meV_per_atom": 0, "magnetic_order": "none"}, "run_times": {"this_property": ["Our DFT code, r²SCAN single point with Bader charges (18 atoms, 384 k-points): 39 s on 16 vCPUs (AMD EPYC)."]}}